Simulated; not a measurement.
{"step": "CH3CH2C* → CH3CHC* + H*", "face": "Mo(110)", "about": "Part of a network of reactions for the thermal atomic layer deposition of Mo on itself. The slab was cut from the crystal at rev-vdW-DF2's lattice (a = 3.149 Å), and is 6.7 Å thick, with its lowest 50% of atoms held. In rev-vdW-DF2's tests of this slab with Cl, CO and an adatom, a finer k-mesh than the energies' moved an energy of adsorption by up to 0.03 eV (1.5%), a wider cell (where the site was the same) by 0.02 eV (0.8%), and more held layers by 0.02 eV (0.9%), where the percentages are of those energies' mean size. ", "method": "Plane-wave PAW DFT in our DFT code. rev-vdW-DF2 made the structures and vibrations, from starts that learned potentials proposed, and r²SCAN+rVV10, optB88-vdW and RPBE are single points on those structures. optB88-vdW is close kin to rev-vdW-DF2, so their agreement shows little, and RPBE has no dispersion, so it binds large fragments too weakly. A star marks what is adsorbed. Each fragment is alone in its cell on a clean face, where a film that grows is crowded and rough. Energies are electronic, with no zero-point energy unless they say so. The slab is Mo64, with its lowest 32 atoms held, in a cell of 1.12 nm² by 25 Å, with a dipole correction. Its k-mesh is 2×2 shifted for structures and 3×3 for energies, which are extrapolated from a Gaussian smearing of 0.2 eV. Each energy had a search for lower electronic states. rev-vdW-DF2's also tested for a magnet, and the other methods have spin only where it found one. Wavenumbers are with the slab held still, so by the reduced mass the stretch of a bond to one of its atoms is too low, by up to about half where that atom is much the lighter. Reactants and products are each at their lowest found, and apart, from runs that aren't among those timed here. Atoms count as bonded within 1.22 times the sum of their covalent radii plus 0.1 Å, and hollows of different stacking aren't told apart.", "search": "The learned potential PET-MAD began 18 scans and 40 guesses with the bonds half made, and refined the lowest, which it also tried at 24 other places. Another learned potential climbed from 32 copies of the lowest tops. DFT tried 4 of the lowest paths, and a lower one may exist. Moves between sites and conformers are taken to be faster than the step. One calculator jumped between all these structures, which is the likely cause of any warning on its trajectory's energy.", "known_errors": ["Against 15 barriers of small molecules on Ru, Rh, Ir and NiAl, derived from measurements (three are those of functionals that match molecular beams, one of them RPBE), the mean absolute error was 0.41 eV (46% of the mean size) in rev-vdW-DF2, 0.50 (55%) in r²SCAN+rVV10, 0.35 (39%) in optB88-vdW and 0.16 (18%) in RPBE. On average rev-vdW-DF2 put the 7 from the gas 0.56 eV (77%) too low, the 5 splittings on the surface 0.29 eV (31%) too low and the 3 recombinations 0.28 eV (22%) too high. In rev-vdW-DF2, 29 differences between them of over 0.2 eV (0.87 on average) were 58% off, and 86% had the right sign. So rev-vdW-DF2 missed our pass mark (0.2 eV and 25%, with differences under 50% off and 85% right in sign). RPBE met it. Trends between faces are barely tested. No measured case had a halogen, a precursor or a large ligand, or was on Mo or a silicide.", "A random 162 steps were searched again on PET-MAD alone, about three times as hard and from another seed. In rev-vdW-DF2 its top was over 0.1 eV lower (about 14% of a typical barrier) in 24, and that much higher in 11. Only 10 of the lower ones were converged saddles that lead to the products, and those were at most 0.5 eV lower.", "As a test of the program alone, VASP made r²SCAN+rVV10 single points on the same structures for 1099 steps of smaller fragments without spin. Its barriers differed from our DFT code's by a mean 0.004 eV (0.6% of their mean size), and by at most 0.03."], "outcome": "The top is a saddle that was converged on DFT's forces, with a negative curvature along its mode. DFT relaxations from its two sides gave the structures before and after it. Those could stop at 0.05 eV/Å, so either may be a shelf and no true minimum.", "top_above_the_reactants_eV": {"rev-vdW-DF2": 0.4, "r²SCAN+rVV10": 0.42, "optB88-vdW": 0.46, "RPBE": 0.57, "range": "0.17 eV, 37% of their mean size (0.06 eV without RPBE)"}, "reaction_energy_eV": {"rev-vdW-DF2": -0.18, "r²SCAN+rVV10": -0.22, "optB88-vdW": -0.11, "RPBE": 0.03, "range": "0.25 eV, 185% of their mean size (0.11 eV without RPBE)", "signs": "too near zero to tell"}, "rates": {"about": "By transition-state theory, at kT/h over the highest in free energy of the top and the two sides, with no tunnelling, diffusion or count of equivalent paths. Where two fragments meet, a constant is per site, and is to be multiplied by both coverages. The adsorbate's atoms vibrate harmonically on a rigid slab, with imaginary modes and those under 50 cm⁻¹ raised to that, which understates the entropy of what is loosely bound.", "°C": [200, 300, 400], "forward": {"rev-vdW-DF2_zero_point_change_to_the_top_eV": -0.15, "rev-vdW-DF2_prefactor_over_the_top_at_300_°C_per_s": "1.6e+12", "log10_rate_constant_per_s": {"rev-vdW-DF2": [9.5, 10.0, 10.4], "r²SCAN+rVV10": [9.3, 9.9, 10.3], "optB88-vdW": [8.9, 9.5, 10.0], "RPBE": [7.7, 8.5, 9.1], "range": [1.8, 1.5, 1.3], "range_without_RPBE": [0.6, 0.5, 0.4]}}, "backward": {"rev-vdW-DF2_zero_point_change_to_the_top_eV": 0.01, "rev-vdW-DF2_prefactor_over_the_top_at_300_°C_per_s": "7.6e+12", "log10_rate_constant_per_s": {"rev-vdW-DF2": [6.5, 7.7, 8.5], "r²SCAN+rVV10": [5.9, 7.2, 8.0], "optB88-vdW": [6.7, 7.8, 8.6], "RPBE": [6.9, 7.9, 8.7], "range": [1.0, 0.7, 0.7], "range_without_RPBE": [0.8, 0.6, 0.6]}}}, "in_rev-vdW-DF2": {"apart": {"CH3CH2C*": "C to 4 Mo", "CH3CHC*": "C to 3 Mo; C to 2 Mo; H to 1 Mo", "H*": "H to 3 Mo"}, "along_the_path": {"before": {"eV_against_the_top_on_the_structures_mesh": -0.4, "parting_C2–H4_Å": 1.11, "bonded": "C to 4 Mo"}, "top": {"eV_against_the_top_on_the_structures_mesh": 0.0, "parting_C2–H4_Å": 1.58, "bonded": "C to 3 Mo; C to 1 Mo; H to 1 Mo"}, "after": {"eV_against_the_top_on_the_structures_mesh": -0.58, "parting_C2–H4_Å": 2.79, "bonded": "C to 3 Mo; C to 1 Mo; H to 3 Mo"}}, "at_the_top": {"bonds_to_the_slab_Å": {"C1–Mo(s)": [2.08, 2.13, 2.2], "C2–Mo(s)": [2.39], "H4–Mo(s)": [1.81]}, "own_bonds_Å": {"C1–C2": 1.44, "C2–H3": 1.1, "C2–C5": 1.52, "C5–H6": 1.1, "C5–H7": 1.11, "C5–H8": 1.1}, "bader_charge_e": -1.05, "bader_charges_e": {"C1": -0.86, "C2": -0.07, "H3": 0.04, "H4": -0.18, "C5": 0.03, "H6": 0.03, "H7": -0.04, "H8": 0.01}, "work_function_eV": {"clean": 4.84, "with_it": 4.42}, "d_band_centre_of_the_bonded_atoms_when_clean_eV": -0.21, "largest_move_of_a_slab_atom_Å": 0.11, "wavenumbers_cm-1": "905i 94 122 191 218 312 377 445 541 645 906 960 1030 1043 1181 1297 1361 1371 1425 1672 2796 2958 2975 3011", "structure_Å": "C1 0.00 0.00 1.36; C2 -0.96 -0.38 2.36; H3 -0.70 -1.25 2.98; H4 -2.23 -1.04 1.67; C5 -1.74 0.67 3.11; H6 -1.09 1.17 3.84; H7 -2.12 1.48 2.44; H8 -2.61 0.25 3.64; Mo(s) -1.34 -1.06 0.10; Mo(s) 0.50 1.54 0.07; Mo(s) 1.45 -1.04 0.08"}}, "run_times": ["a search for a fragment's poses with the learned potential PET-MAD (72 atoms): 232 s on 16 vCPUs (AMD EPYC).", "a search for a step's saddles with the learned potential PET-MAD (72 atoms): 544 s on 16 vCPUs (AMD EPYC).", "rev-vdW-DF2 search for a saddle and its ends in our DFT code, with the learned potential PET-MAD choosing the steps, 2 runs (72 atoms): 514 to 940 s each on 16 vCPUs (AMD EPYC).", "rev-vdW-DF2 relaxation of a slab in our DFT code (64 atoms): 29 s on 16 vCPUs (AMD EPYC).", "rev-vdW-DF2 single point on a slab in our DFT code, with a search for lower electronic states, 3 runs (64 to 72 atoms): 20 to 384 s each on 16 vCPUs (AMD EPYC).", "r²SCAN+rVV10 single point on a slab in our DFT code, with a search for lower electronic states, 2 runs (64 to 72 atoms): 166 to 191 s each on 16 vCPUs (AMD EPYC).", "optB88-vdW single point on a slab in our DFT code, with a search for lower electronic states, 2 runs (64 to 72 atoms): 41 to 81 s each on 16 vCPUs (AMD EPYC).", "RPBE single point on a slab in our DFT code, with a search for lower electronic states, 2 runs (64 to 72 atoms): 45 to 58 s each on 16 vCPUs (AMD EPYC).", "searches for saddles and their ends with a learned potential, and not DFT (72 atoms): 14 s on one shared H100.", "rev-vdW-DF2 force constants of an adsorbate by finite differences in our DFT code, 2 runs (72 atoms): 446 to 453 s each on 16 vCPUs (AMD EPYC)."]}